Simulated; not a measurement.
{"material": "amorphous Tm₀.₉Nb₀.₁O₁.₆ on Ge", "family": "amorphous insulators on silicon, germanium and other cubic channels", "design": {"channel": "Ge", "host": "Tm", "guest": "Nb", "share": 0.1, "nitrogen": 0}, "what": "one periodic stack of amorphous Tm₀.₉Nb₀.₁O₁.₆ and Ge(001), with two interfaces", "formula": "Nb5Tm41Ge88O90", "method": "A stack is periodic, with two abrupt interfaces on Ge(001), and has no native oxide, interlayer, hydrogen or fixed charge. The insulator has just enough extra anions to take the electrons of the faces' cut bonds. The insulator was melted and quenched between the faces by the learned potential PET-MAD, with every mass set to 25 u, under restraints that keep the channel whole, its back bonds free of anions, the anions apart and the film unpolarised. Then r²SCAN relaxed it for up to about eight steps at one k-point, with the channel's inner planes held, and lined up the two sides by the potentials at their atoms. The insulator's edges are medians over 6 cells of the glass alone, which PET-MAD quenched and r²SCAN relaxed. They are from PBE0 with 1/ε∞ of exact exchange, in one snapshot of PET-MAD's zero-point and 300 K vibrations. The channel's edges are HSE06's at r²SCAN's lattice, with the valence edge raised as spin–orbit coupling raises r²SCAN's. The code is our DFT code, but for the channel's lattice and spin–orbit shift and the glass's ε∞, which are VASP's.", "check_against_measurements": {"summary": "This method failed its check, against internal photoemission from one group on 12 channels and photoemission from seven groups on silicon. Between channels, a change in the insulator's conduction edge over the channel's valence edge was 0.68 eV off (root mean square), where 0.5 was allowed and predicting no change gives 0.70. A change of insulator was 0.69 eV off for electrons, against 0.64, and 0.87 for holes, against 0.92. Without silica, both were about twice as far off as predicting no change. Against internal photoemission, the conduction edges of insulators other than silica lay 0.5 eV too low on silicon, on average, and 0.5 eV too high on germanium. Barriers for holes were 0.7 eV too high on average, and Al₂O₃'s and HfO₂'s on silicon 0.9 to 2.3 eV too high. Nine of the alloy channels weren't compared, SiGe among them. The channel's gap, which the barrier for electrons subtracts, is unchecked, as are the density, the permittivity and the bonds.", "properties": {}}, "known_limit": "Where our DFT code holds a lanthanide's 4f shell in the core, it uses pslibrary's PAW files with an added f projector. That projector was set by agreement with VASP, so a repeat in VASP isn't wholly independent.", "caveats": ["The potential feels no long-range field, and it sets where the ions near the interface end up, and so the interface's dipole. Melting eight pairs again in r²SCAN moved their mean barriers by up to 0.7 eV, and the standard errors leave that out.", "A stack has a gap if r²SCAN gives it over 0.3 eV at its one k-point. The others are averaged in, and the mean is unsound if they are the majority.", "The learned potential treated Tm as Lu. DFT has Tm with its 4f shell in the core, so the edges leave out any 4f levels.", "By our own rule, a cell is partly crystallised if its cations' strongest Bragg peak is over half a perfect crystal's. Glassy ones have 0.15 to 0.4 of it, and some lie between.", "The hybrid's gaps of these glasses can miss those of real films by about 2 eV either way. Silica's is 9.9 eV against a measured 8.9 (Afanas'ev and Stesmans, 2000)."], "this_stack": {"electron_barrier_ev": 2.799, "hole_barrier_ev": 2.214, "r2scan_gap_at_one_k_point_ev": 0.866}, "mean_of_all_stacks": {"electron_barrier_ev": 2.517, "hole_barrier_ev": 2.496, "percent_with_a_gap": 90.0}, "partly_crystallised": false, "strongest_bragg_peak_of_the_cations": 0.25, "mean_atom_of_the_channel_faces": {"bonds_to_insulator_anions": 2.0, "bonds_to_insulator_cations": 0.0, "bonds_along_the_face": 0.0, "share_with_under_four_bonds": 0.0}, "largest_force_left_ev_angstrom": 0.15, "quench_ps": 13.8, "structure_from_learned_potential": {"lattice_angstrom": [[11.361, 0.0, 0.0], [0.0, 11.361, 0.0], [0.0, 0.0, 30.677]], "sites_fractional": [["Ge", 0.9828, 0.9796, 0.4676], ["Ge", 0.2676, 0.2592, 0.4631], ["Ge", 0.0253, 0.5217, 0.4714], ["Ge", 0.2527, 0.7289, 0.4643], ["Ge", 0.5292, 0.0224, 0.4609], ["Ge", 0.7338, 0.2349, 0.4562], ["Ge", 0.4873, 0.4608, 0.4624], ["Ge", 0.7702, 0.7733, 0.4624], ["Ge", 0.1232, 0.3771, 0.4211], ["Ge", 0.3789, 0.1239, 0.4155], ["Ge", 0.1299, 0.8716, 0.4215], ["Ge", 0.3818, 0.6124, 0.4177], ["Ge", 0.6208, 0.3666, 0.4114], ["Ge", 0.8781, 0.118, 0.4174], ["Ge", 0.6309, 0.8764, 0.4154], ["Ge", 0.8815, 0.6239, 0.4211], ["Ge", 0.0014, 0.2496, 0.373], ["Ge", 0.249, 0.9977, 0.3724], ["Ge", 0.0022, 0.7503, 0.3726], ["Ge", 0.2484, 0.4979, 0.3715], ["Ge", 0.4959, 0.2466, 0.3673], ["Ge", 0.7523, 0.0008, 0.3693], ["Ge", 0.5005, 0.7476, 0.3722], ["Ge", 0.7521, 0.5017, 0.3725], ["Ge", 0.125, 0.125, 0.324], ["Ge", 0.375, 0.375, 0.324], ["Ge", 0.125, 0.625, 0.324], ["Ge", 0.375, 0.875, 0.324], ["Ge", 0.625, 0.125, 0.324], ["Ge", 0.875, 0.375, 0.324], ["Ge", 0.625, 0.625, 0.324], ["Ge", 0.875, 0.875, 0.324], ["Ge", 0.0, 0.0, 0.2777], ["Ge", 0.25, 0.25, 0.2777], ["Ge", 0.0, 0.5, 0.2777], ["Ge", 0.25, 0.75, 0.2777], ["Ge", 0.5, 0.0, 0.2777], ["Ge", 0.75, 0.25, 0.2777], ["Ge", 0.5, 0.5, 0.2777], ["Ge", 0.75, 0.75, 0.2777], ["Ge", 0.125, 0.375, 0.2315], ["Ge", 0.375, 0.125, 0.2315], ["Ge", 0.125, 0.875, 0.2315], ["Ge", 0.375, 0.625, 0.2315], ["Ge", 0.625, 0.375, 0.2315], ["Ge", 0.875, 0.125, 0.2315], ["Ge", 0.625, 0.875, 0.2315], ["Ge", 0.875, 0.625, 0.2315], ["Ge", 0.0, 0.25, 0.1852], ["Ge", 0.25, 0.0, 0.1852], ["Ge", 0.0, 0.75, 0.1852], ["Ge", 0.25, 0.5, 0.1852], ["Ge", 0.5, 0.25, 0.1852], ["Ge", 0.75, 0.0, 0.1852], ["Ge", 0.5, 0.75, 0.1852], ["Ge", 0.75, 0.5, 0.1852], ["Ge", 0.125, 0.125, 0.1389], ["Ge", 0.375, 0.375, 0.1389], ["Ge", 0.125, 0.625, 0.1389], ["Ge", 0.375, 0.875, 0.1389], ["Ge", 0.625, 0.125, 0.1389], ["Ge", 0.875, 0.375, 0.1389], ["Ge", 0.625, 0.625, 0.1389], ["Ge", 0.875, 0.875, 0.1389], ["Ge", 0.9881, 0.0077, 0.0906], ["Ge", 0.2476, 0.2493, 0.0945], ["Ge", 0.9994, 0.5002, 0.0908], ["Ge", 0.2453, 0.7523, 0.0912], ["Ge", 0.4961, 0.9999, 0.0934], ["Ge", 0.7545, 0.2523, 0.089], ["Ge", 0.5069, 0.4967, 0.0934], ["Ge", 0.7466, 0.7539, 0.0908], ["Ge", 0.1322, 0.3734, 0.0467], ["Ge", 0.3635, 0.1183, 0.0492], ["Ge", 0.1106, 0.8795, 0.0468], ["Ge", 0.377, 0.6181, 0.0502], ["Ge", 0.6355, 0.3845, 0.0425], ["Ge", 0.8709, 0.1316, 0.0362], ["Ge", 0.6153, 0.8815, 0.0445], ["Ge", 0.8736, 0.6269, 0.0454], ["Ge", 0.0428, 0.2358, 0.996], ["Ge", 0.2281, 0.0048, 0.9995], ["Ge", 0.9853, 0.7586, 0.9987], ["Ge", 0.2871, 0.4686, 0.003], ["Ge", 0.4859, 0.2576, 0.011], ["Ge", 0.6856, 0.0434, 0.9961], ["Ge", 0.5062, 0.7294, 0.0024], ["Ge", 0.744, 0.5293, 0.9907], ["O", 0.783, 0.7494, 0.8772], ["O", 0.315, 0.6221, 0.8738], ["O", 0.6872, 0.3908, 0.805], ["Tm", 0.062, 0.379, 0.8695], ["O", 0.5057, 0.059, 0.5951], ["O", 0.2698, 0.7349, 0.5998], ["O", 0.2511, 0.3825, 0.8575], ["Tm", 0.1936, 0.8554, 0.6453], ["O", 0.5585, 0.507, 0.891], ["Tm", 0.0279, 0.0536, 0.6874], ["O", 0.2311, 0.1866, 0.5128], ["Tm", 0.9454, 0.6743, 0.7254], ["Nb", 0.6722, 0.1374, 0.587], ["O", 0.0431, 0.9664, 0.6146], ["O", 0.5375, 0.7439, 0.5929], ["O", 0.9971, 0.493, 0.5266], ["Nb", 0.7392, 0.1052, 0.8146], ["O", 0.3712, 0.5183, 0.5744], ["O", 0.4456, 0.7388, 0.9496], ["Tm", 0.1534, 0.6769, 0.8327], ["O", 0.7083, 0.5083, 0.5797], ["Tm", 0.9087, 0.9114, 0.569], ["Tm", 0.7273, 0.4816, 0.6584], ["O", 0.8914, 0.4289, 0.6211], ["O", 0.614, 0.1085, 0.7734], ["O", 0.2613, 0.8338, 0.7128], ["Tm", 0.6903, 0.1769, 0.712], ["O", 0.0314, 0.5607, 0.8643], ["Tm", 0.0246, 0.1377, 0.8116], ["Tm", 0.4536, 0.9038, 0.7182], ["O", 0.3238, 0.2212, 0.6087], ["O", 0.4433, 0.0975, 0.692], ["O", 0.0755, 0.6689, 0.965], ["O", 0.568, 0.2499, 0.556], ["O", 0.6465, 0.2121, 0.8483], ["O", 0.891, 0.7316, 0.583], ["Tm", 0.7054, 0.6928, 0.5712], ["Tm", 0.9388, 0.6605, 0.9101], ["Nb", 0.7051, 0.5246, 0.7723], ["Tm", 0.4582, 0.443, 0.7079], ["Tm", 0.2927, 0.1886, 0.8613], ["O", 0.3109, 0.7577, 0.5158], ["O", 0.0783, 0.7452, 0.7719], ["O", 0.2195, 0.0655, 0.6671], ["O", 0.8777, 0.0645, 0.8536], ["Nb", 0.7851, 0.8982, 0.7235], ["O", 0.3901, 0.9018, 0.6447], ["Tm", 0.1888, 0.9047, 0.7748], ["Tm", 0.9802, 0.603, 0.626], ["O", 0.6797, 0.9869, 0.9425], ["Tm", 0.2505, 0.7173, 0.9313], ["O", 0.2432, 0.9166, 0.9518], ["O", 0.0141, 0.0209, 0.5223], ["O", 0.0769, 0.3214, 0.7966], ["O", 0.6909, 0.7336, 0.5075], ["O", 0.359, 0.9982, 0.7673], ["Tm", 0.4044, 0.1567, 0.5443], ["Tm", 0.8159, 0.9233, 0.9042], ["Nb", 0.3751, 0.0713, 0.6378], ["O", 0.4041, 0.0443, 0.8786], ["O", 0.0407, 0.2575, 0.6898], ["O", 0.4469, 0.4581, 0.7833], ["O", 0.3007, 0.8024, 0.8179], ["Tm", 0.7113, 0.3817, 0.8814], ["O", 0.8046, 0.3288, 0.4915], ["Tm", 0.6095, 0.6751, 0.9085], ["O", 0.5569, 0.141, 0.9799], ["Tm", 0.9003, 0.1922, 0.9121], ["O", 0.8143, 0.2215, 0.5757], ["O", 0.8791, 0.8703, 0.4883], ["O", 0.8014, 0.3409, 0.6989], ["Tm", 0.4297, 0.6491, 0.8143], ["O", 0.8794, 0.7989, 0.9583], ["Tm", 0.6833, 0.8052, 0.8151], ["O", 0.3406, 0.2272, 0.7956], ["O", 0.1413, 0.5006, 0.6126], ["Tm", 0.4071, 0.861, 0.5635], ["Tm", 0.4384, 0.9241, 0.8282], ["Tm", 0.1747, 0.3368, 0.6454], ["O", 0.154, 0.0082, 0.8336], ["O", 0.7898, 0.9523, 0.7806], ["O", 0.1498, 0.1281, 0.9756], ["O", 0.8488, 0.1853, 0.777], ["O", 0.0577, 0.2366, 0.6052], ["O", 0.2565, 0.5845, 0.7841], ["Tm", 0.5267, 0.2842, 0.7947], ["Tm", 0.382, 0.4486, 0.9028], ["O", 0.2653, 0.5298, 0.9514], ["Tm", 0.8921, 0.2515, 0.6429], ["O", 0.3879, 0.3463, 0.4867], ["O", 0.3945, 0.3608, 0.98], ["O", 0.6381, 0.622, 0.8132], ["O", 0.957, 0.018, 0.9315], ["Tm", 0.2147, 0.5924, 0.5583], ["O", 0.5599, 0.5086, 0.5077], ["O", 0.5547, 0.2955, 0.728], ["O", 0.6303, 0.6411, 0.9819], ["O", 0.0832, 0.7132, 0.6686], ["O", 0.7427, 0.9872, 0.5799], ["O", 0.444, 0.272, 0.8911], ["O", 0.2863, 0.0057, 0.5783], ["O", 0.6451, 0.9461, 0.6983], ["O", 0.8489, 0.0899, 0.6855], ["O", 0.2865, 0.3394, 0.7118], ["Tm", 0.2055, 0.6477, 0.7203], ["O", 0.1114, 0.0715, 0.75], ["O", 0.3675, 0.6059, 0.6919], ["O", 0.7889, 0.5313, 0.9341], ["O", 0.6705, 0.1985, 0.6418], ["O", 0.0058, 0.315, 0.9489], ["O", 0.4576, 0.991, 0.5108], ["O", 0.9402, 0.8787, 0.7041], ["O", 0.5349, 0.4759, 0.6405], ["Tm", 0.2887, 0.1506, 0.7332], ["O", 0.1507, 0.6168, 0.4859], ["Tm", 0.8485, 0.3984, 0.5519], ["Tm", 0.4202, 0.6316, 0.6274], ["Tm", 0.5343, 0.4311, 0.5692], ["Tm", 0.2556, 0.4003, 0.785], ["O", 0.8846, 0.3279, 0.8645], ["O", 0.6302, 0.5347, 0.7189], ["Tm", 0.1179, 0.9816, 0.9016], ["Tm", 0.1287, 0.1035, 0.5682], ["O", 0.0635, 0.5136, 0.7176], ["O", 0.5265, 0.774, 0.8595], ["O", 0.6369, 0.1266, 0.4815], ["O", 0.6586, 0.9764, 0.852], ["O", 0.5232, 0.8147, 0.7746], ["O", 0.0982, 0.1863, 0.878], ["O", 0.0977, 0.7912, 0.8888], ["Tm", 0.5638, 0.1262, 0.9051], ["O", 0.868, 0.5306, 0.767], ["Tm", 0.9617, 0.369, 0.7408], ["O", 0.8371, 0.6258, 0.6697], ["O", 0.7676, 0.7467, 0.7474], ["O", 0.7246, 0.2415, 0.9263]]}, "structure_after_r2scan": {"lattice_angstrom": [[11.361, 0.0, 0.0], [0.0, 11.361, 0.0], [0.0, 0.0, 30.677]], "sites_fractional": [["Ge", 0.9922, 0.985, 0.4675], ["Ge", 0.27, 0.2576, 0.4617], ["Ge", 0.0258, 0.517, 0.468], ["Ge", 0.2493, 0.7251, 0.4612], ["Ge", 0.5257, 0.0166, 0.4576], ["Ge", 0.7277, 0.2326, 0.4578], ["Ge", 0.4885, 0.4627, 0.4608], ["Ge", 0.778, 0.7764, 0.463], ["Ge", 0.1252, 0.3739, 0.4198], ["Ge", 0.3796, 0.1238, 0.4137], ["Ge", 0.1311, 0.8731, 0.4207], ["Ge", 0.3811, 0.6118, 0.4163], ["Ge", 0.6224, 0.3664, 0.4113], ["Ge", 0.8775, 0.1197, 0.4193], ["Ge", 0.6358, 0.8734, 0.4152], ["Ge", 0.8819, 0.6247, 0.421], ["Ge", 1.0, 0.2483, 0.3722], ["Ge", 0.2494, 0.9977, 0.3708], ["Ge", 0.0023, 0.7506, 0.372], ["Ge", 0.2485, 0.4971, 0.3702], ["Ge", 0.4971, 0.2479, 0.3666], ["Ge", 0.7538, 0.002, 0.3693], ["Ge", 0.5015, 0.7475, 0.3713], ["Ge", 0.7529, 0.5018, 0.3718], ["Ge", 0.125, 0.125, 0.324], ["Ge", 0.375, 0.375, 0.324], ["Ge", 0.125, 0.625, 0.324], ["Ge", 0.375, 0.875, 0.324], ["Ge", 0.625, 0.125, 0.324], ["Ge", 0.875, 0.375, 0.324], ["Ge", 0.625, 0.625, 0.324], ["Ge", 0.875, 0.875, 0.324], ["Ge", 0.0, 0.0, 0.2777], ["Ge", 0.25, 0.25, 0.2777], ["Ge", 0.0, 0.5, 0.2777], ["Ge", 0.25, 0.75, 0.2777], ["Ge", 0.5, 0.0, 0.2777], ["Ge", 0.75, 0.25, 0.2777], ["Ge", 0.5, 0.5, 0.2777], ["Ge", 0.75, 0.75, 0.2777], ["Ge", 0.125, 0.375, 0.2315], ["Ge", 0.375, 0.125, 0.2315], ["Ge", 0.125, 0.875, 0.2315], ["Ge", 0.375, 0.625, 0.2315], ["Ge", 0.625, 0.375, 0.2315], ["Ge", 0.875, 0.125, 0.2315], ["Ge", 0.625, 0.875, 0.2315], ["Ge", 0.875, 0.625, 0.2315], ["Ge", 0.0, 0.25, 0.1852], ["Ge", 0.25, 0.0, 0.1852], ["Ge", 0.0, 0.75, 0.1852], ["Ge", 0.25, 0.5, 0.1852], ["Ge", 0.5, 0.25, 0.1852], ["Ge", 0.75, 0.0, 0.1852], ["Ge", 0.5, 0.75, 0.1852], ["Ge", 0.75, 0.5, 0.1852], ["Ge", 0.125, 0.125, 0.1389], ["Ge", 0.375, 0.375, 0.1389], ["Ge", 0.125, 0.625, 0.1389], ["Ge", 0.375, 0.875, 0.1389], ["Ge", 0.625, 0.125, 0.1389], ["Ge", 0.875, 0.375, 0.1389], ["Ge", 0.625, 0.625, 0.1389], ["Ge", 0.875, 0.875, 0.1389], ["Ge", 0.9882, 0.0079, 0.0907], ["Ge", 0.2491, 0.2485, 0.0947], ["Ge", 1.0, 0.5014, 0.0914], ["Ge", 0.2455, 0.7515, 0.0916], ["Ge", 0.4969, 0.0001, 0.0938], ["Ge", 0.7548, 0.2545, 0.0891], ["Ge", 0.507, 0.4979, 0.0934], ["Ge", 0.7466, 0.7548, 0.0911], ["Ge", 0.1368, 0.3778, 0.0476], ["Ge", 0.3672, 0.1198, 0.049], ["Ge", 0.1139, 0.881, 0.0471], ["Ge", 0.3781, 0.6195, 0.0496], ["Ge", 0.6372, 0.3884, 0.042], ["Ge", 0.8733, 0.1363, 0.036], ["Ge", 0.6171, 0.8842, 0.0444], ["Ge", 0.8778, 0.6322, 0.0459], ["Ge", 0.0484, 0.2417, 0.9975], ["Ge", 0.2293, 0.0085, 0.0003], ["Ge", 0.989, 0.7631, 0.9985], ["Ge", 0.2922, 0.4686, 0.0017], ["Ge", 0.4898, 0.2591, 0.011], ["Ge", 0.6891, 0.047, 0.9962], ["Ge", 0.5074, 0.7332, 0.0028], ["Ge", 0.745, 0.5402, 0.9922], ["O", 0.7863, 0.7569, 0.8772], ["O", 0.319, 0.6305, 0.8735], ["O", 0.6926, 0.4, 0.8036], ["Tm", 0.0687, 0.3882, 0.8736], ["O", 0.5134, 0.0463, 0.5853], ["O", 0.2688, 0.7271, 0.5969], ["O", 0.2562, 0.3862, 0.8585], ["Tm", 0.1969, 0.856, 0.6418], ["O", 0.565, 0.5224, 0.8917], ["Tm", 0.0447, 0.0758, 0.6843], ["O", 0.2373, 0.1883, 0.5118], ["Tm", 0.9372, 0.695, 0.7222], ["Nb", 0.6811, 0.1286, 0.5811], ["O", 0.0491, 0.9699, 0.6145], ["O", 0.5377, 0.7346, 0.5891], ["O", 0.9999, 0.4808, 0.5226], ["Nb", 0.7595, 0.1201, 0.8156], ["O", 0.3727, 0.5143, 0.5739], ["O", 0.4449, 0.7469, 0.9507], ["Tm", 0.1524, 0.6868, 0.8309], ["O", 0.7154, 0.5152, 0.5798], ["Tm", 0.925, 0.9153, 0.5663], ["Tm", 0.7249, 0.4894, 0.6587], ["O", 0.8929, 0.4239, 0.6242], ["O", 0.6289, 0.1269, 0.7762], ["O", 0.2658, 0.8306, 0.7105], ["Tm", 0.6434, 0.1648, 0.7069], ["O", 0.0377, 0.5695, 0.8661], ["Tm", 0.0446, 0.1477, 0.8107], ["Tm", 0.4592, 0.8947, 0.7149], ["O", 0.3292, 0.192, 0.5965], ["O", 0.4655, 0.0915, 0.6829], ["O", 0.0794, 0.6739, 0.9649], ["O", 0.578, 0.2551, 0.5564], ["O", 0.668, 0.2234, 0.8506], ["O", 0.9058, 0.7345, 0.5785], ["Tm", 0.7146, 0.7027, 0.5729], ["Tm", 0.9381, 0.6656, 0.9104], ["Nb", 0.7005, 0.5373, 0.7728], ["Tm", 0.4563, 0.4478, 0.7092], ["Tm", 0.2989, 0.1929, 0.8616], ["O", 0.3093, 0.7487, 0.5125], ["O", 0.0799, 0.7504, 0.7692], ["O", 0.2383, 0.0619, 0.6666], ["O", 0.8969, 0.0724, 0.8546], ["Nb", 0.8037, 0.9355, 0.7233], ["O", 0.4028, 0.887, 0.6419], ["Tm", 0.1931, 0.9143, 0.769], ["Tm", 0.9793, 0.6099, 0.6249], ["O", 0.6875, 0.9895, 0.9432], ["Tm", 0.2509, 0.7212, 0.9308], ["O", 0.2435, 0.9229, 0.9522], ["O", 0.0317, 0.027, 0.5213], ["O", 0.0749, 0.3374, 0.7997], ["O", 0.6996, 0.7366, 0.5081], ["O", 0.3708, 0.0011, 0.7616], ["Tm", 0.4227, 0.16, 0.5361], ["Tm", 0.8249, 0.9309, 0.9029], ["Nb", 0.384, 0.0563, 0.6304], ["O", 0.4159, 0.0541, 0.8797], ["O", 0.0102, 0.2645, 0.6989], ["O", 0.4531, 0.4662, 0.7844], ["O", 0.2985, 0.8082, 0.8148], ["Tm", 0.7153, 0.3903, 0.8858], ["O", 0.7897, 0.3276, 0.4947], ["Tm", 0.6097, 0.6936, 0.9067], ["O", 0.5607, 0.1421, 0.9801], ["Tm", 0.9073, 0.199, 0.9142], ["O", 0.825, 0.2144, 0.5749], ["O", 0.8877, 0.8753, 0.4873], ["O", 0.7703, 0.337, 0.6995], ["Tm", 0.4313, 0.659, 0.8132], ["O", 0.882, 0.8036, 0.9592], ["Tm", 0.6875, 0.8223, 0.8117], ["O", 0.3412, 0.2308, 0.7961], ["O", 0.1329, 0.5042, 0.6097], ["Tm", 0.4074, 0.8516, 0.5594], ["Tm", 0.4292, 0.9339, 0.8267], ["Tm", 0.1315, 0.3746, 0.6624], ["O", 0.1838, 0.0213, 0.8329], ["O", 0.8081, 0.9697, 0.7833], ["O", 0.1562, 0.1359, 0.9785], ["O", 0.8714, 0.2053, 0.7827], ["O", 0.0593, 0.2141, 0.6229], ["O", 0.2545, 0.5872, 0.7836], ["Tm", 0.5279, 0.2917, 0.8021], ["Tm", 0.39, 0.4572, 0.9005], ["O", 0.2696, 0.5319, 0.9507], ["Tm", 0.8727, 0.2474, 0.6473], ["O", 0.3935, 0.3438, 0.484], ["O", 0.3974, 0.3588, 0.9783], ["O", 0.642, 0.6369, 0.8142], ["O", 0.9644, 0.0238, 0.9338], ["Tm", 0.2157, 0.5848, 0.5554], ["O", 0.5595, 0.514, 0.5058], ["O", 0.5037, 0.2747, 0.7306], ["O", 0.6328, 0.6501, 0.9816], ["O", 0.0803, 0.7177, 0.6672], ["O", 0.7504, 0.9774, 0.575], ["O", 0.4659, 0.2866, 0.8802], ["O", 0.2773, 0.9763, 0.5819], ["O", 0.6475, 0.9572, 0.703], ["O", 0.8426, 0.0889, 0.6946], ["O", 0.2744, 0.3513, 0.7124], ["Tm", 0.1996, 0.6494, 0.7194], ["O", 0.1268, 0.086, 0.7479], ["O", 0.3606, 0.6018, 0.6908], ["O", 0.7964, 0.5347, 0.9373], ["O", 0.6797, 0.1753, 0.6375], ["O", 0.0164, 0.3219, 0.9504], ["O", 0.4459, 0.9818, 0.505], ["O", 0.9569, 0.8936, 0.7045], ["O", 0.5351, 0.4751, 0.6409], ["Tm", 0.328, 0.1643, 0.7288], ["O", 0.1475, 0.6138, 0.4824], ["Tm", 0.8519, 0.3975, 0.5532], ["Tm", 0.4171, 0.6326, 0.6265], ["Tm", 0.5409, 0.4377, 0.5682], ["Tm", 0.253, 0.4026, 0.7859], ["O", 0.889, 0.3431, 0.8697], ["O", 0.6242, 0.5415, 0.7191], ["Tm", 0.1224, 0.9889, 0.9006], ["Tm", 0.1461, 0.1129, 0.574], ["O", 0.0564, 0.5056, 0.7092], ["O", 0.5254, 0.7909, 0.8584], ["O", 0.6232, 0.1269, 0.4827], ["O", 0.6755, 0.9909, 0.8542], ["O", 0.5223, 0.8169, 0.7746], ["O", 0.1045, 0.1924, 0.8793], ["O", 0.0993, 0.8003, 0.8884], ["Tm", 0.5792, 0.1277, 0.9032], ["O", 0.8622, 0.5469, 0.7634], ["Tm", 0.9366, 0.3694, 0.7482], ["O", 0.8294, 0.6399, 0.6653], ["O", 0.7761, 0.7742, 0.7462], ["O", 0.73, 0.2486, 0.9302]]}, "definitions": "The barrier for holes is the channel's valence edge less the insulator's, and that for electrons is the insulator's conduction edge less the channel's. By our own rule, the glass's valence edge passes over one filled level for every 20 anions, which in oxides usually puts it 0.2 to 0.7 eV under the highest, and with nitrogen can put it further. Its conduction edge passes over up to as many empty levels that are spread over fewer than ten atoms.", "run_times": ["r²SCAN and HSE06 on the channel's crystal in our DFT code (8 atoms): 44 s on 16 vCPUs (Intel Xeon).", "melt, quench and vibrations of the glass with PET-MAD, 6 runs (99 atoms): 1,556 to 1,687 s each on 4 vCPUs (AMD EPYC).", "r²SCAN relaxation of the glass in our DFT code, 6 runs (99 atoms): 271 to 730 s each on 16 vCPUs (AMD EPYC, Intel Xeon).", "levels of the glass in our DFT code, once with HSE06 and twice with dielectric-dependent PBE0, 6 runs (99 atoms): 265 to 635 s each on 16 vCPUs (AMD EPYC, Intel Xeon).", "melt and quench of the insulator on the channel with PET-MAD, 10 runs (224 atoms): 965 to 1,758 s each on 16 vCPUs (AMD EPYC).", "r²SCAN relaxation of the stack in our DFT code, 10 runs (224 atoms): 332 to 953 s each on 16 vCPUs (AMD EPYC, Intel Xeon)."]}